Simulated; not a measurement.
{"formula": "PuRu3B2", "space_group": "P6/mmm", "property": "surface energy and work function", "of": {"face": "(0 0 0 1)", "terminations": ["PuB2, with 3 Ru at 1.48 Å beneath it as cut", "3 Ru, with PuB2 at 1.48 Å beneath it as cut"]}, "method": {"name": "r²SCAN on a slab", "program": "dft", "known_error": "In our r²SCAN tests on four faces of Fe and Ni, work functions were 0.25 to 1.0 eV too low, and Fe's mean surface energy matched measurement; other magnets' are untested."}, "notes": ["The slab was started in the crystal's magnetic order, and no other was tried at the face.", "Its f electrons can settle in other orbitals than the crystal's, which isn't checked directly. In our tests that moved a metal's surface energy by about 0.1 J/m², and made an oxide's far too high.", "The surface stress is rough: in our test on one face of a metal, it went from 0.8 to 1.9 N/m with the mesh and the thickness.", "The moments are sizes, for each element's outermost atoms, however deep those lie. Each is within a sphere whose radius is about 0.4 of its atom's shortest bond, so a change in that bond at the face changes the value by that alone.", "The cut breaks 22.6 Pu–Ru (3.14 Å), 22.6 Ru–B (2.18 Å), 11.3 Ru–Ru (2.95 Å) and 3.8 Pu–Pu (2.95 Å) bonds per nm², for the two new faces together.", "The slab's two sides differ, so its energy and stress are their means, and any pair of numbers is in the order of the terminations.", "The slab is bare and stoichiometric. A learned potential (PET-OMat) chose its cut and starting positions, from which r²SCAN relaxed it, with its middle held. A reconstruction may have been missed, and no other thickness was tried.", "The values leave out spin–orbit coupling.", "The remaining notes are on the crystal's structure and ground state.", "A partly filled 5f shell has several states in r²SCAN, and a calculation can end in one that is up to 0.1 eV per atom above the lowest, with another gap and another ranking of the magnetic orders. In our tests, r²SCAN's volumes for metals with moments on plutonium ran from 6% too small to 10% too large.", "The ground state's moments on plutonium are the spins alone, without the orbital moments that spin–orbit coupling brings. The real moments on plutonium, and their order, may be quite different, and in many such metals they vanish.", "DFT can miss strong correlation in the 5f bands of plutonium, so the real states at the Fermi level may be quite different.", "r²SCAN can give a metal moments that are too large, or that the real one lacks, and can choose the wrong order."], "caution": "Some of these results are doubtful; see the notes after them.", "structure": {"cell": {"a": 5.538, "c": 2.95}, "sites": [["Pu", "1a", 0, 0, 0], ["Ru", "3g", 0.5, 0, 0.5], ["B", "2c", "1/3", "2/3", 0]], "relaxed_in": "r²SCAN", "starting_structure": "a calculated one from the Materials Project", "slab": {"atoms": 24, "thickness_A": 11.8, "surface_cell": {"a": 5.54, "b": 5.54, "gamma": 120.0}}}, "values": {"mean_surface_energy_J_per_m2": 2.66, "work_function_eV": [2.65, 4.34], "mean_tensile_surface_stress_averaged_over_directions_N_per_m": 1.0, "outer_atoms_move_out_from_slab_middle_A": [{"Pu": 0.12, "B": -0.18}, {"Ru": -0.14}], "moment_within_spheres_of_topmost_atoms_μB": [{"Pu": 5.22, "Ru": 0.16}, {"Pu": 4.6, "Ru": 0.4}], "their_moment_within_spheres_in_the_crystal_μB": [{"Pu": 4.77, "Ru": 0.33}, {"Pu": 4.77, "Ru": 0.33}]}, "ground_state": {"method": "r²SCAN", "program": "dft", "energy_above_hull_meV_per_atom": 0, "magnetic_order": "ferromagnetic"}, "notes_on_the_results": {"notes": ["The final run leaves forces of up to 0.32 eV/Å, so the slab isn't fully relaxed.", "The final run lies 0.05 J/m² below the end of the relaxation, so it may be in another state of its spins or orbitals, in which the atoms weren't relaxed.", "Another cut of this face gives 2.7 J/m²."]}, "run_times": {"this_property": ["The learned potential PET-OMat, first guess at the structure, which DFT may not use (6 atoms): 9 s on 4 vCPUs (AMD EPYC).", "The learned potential PET-OMat, screening and relaxations of candidate slabs, 3 runs (at most 96 atoms): from 57 s (1 face) to 3.8 min (10 faces) on 16 vCPUs (AMD EPYC), summing to 5.7 min.", "r²SCAN relaxation in a fixed cell, 5 runs (spin-polarised, cell with vacuum): from 4.2 min (24 atoms, 49 k-points, 5 steps) to 26 min (48 atoms, 28 k-points, 6 steps) on 16 vCPUs (AMD EPYC), summing to 62 min.", "r²SCAN single point, 2 runs (spin-polarised, cell with vacuum): 12 min (18 atoms, 190 k-points) and 18 min (24 atoms, 114 k-points) on 32 vCPUs (AMD EPYC).", "r²SCAN single point, 3 runs (6 atoms, spin-polarised): from 88 s (2,200 k-points) to 5.5 min (2,660 k-points) on 4 vCPUs (AMD EPYC), summing to 11 min.", "r²SCAN single point, 4 runs (spin-polarised): from 1.9 min (24 atoms, 100 k-points, cell with vacuum) to 15 min (48 atoms, 60 k-points, cell with vacuum) on 16 vCPUs (AMD EPYC), summing to 25 min.", "r²SCAN single point, with its SCF unconverged (24 atoms, 114 k-points, spin-polarised, cell with vacuum): 18 min on 16 vCPUs (AMD EPYC).", "Together these used 46 vCPU-hours.", "These runs were for 5 cuts of its faces together."]}}